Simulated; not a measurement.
{"pair": "V–Ni", "atomic_numbers": [23, 28], "series": ["Short-range repulsion between V and another atom", "Short-range repulsion between Ni and another atom"], "about": "The energy of two neutral atoms as they're pushed together, over that of the separate atoms in the same method. It sets how an ion scatters and slows in plasma etching, sputtering and implantation. Each value is that of the lowest electronic state found with the nuclei at rest. A real collision can be too fast to stay in that state, and can eject electrons, and in a solid the neighbours change the last few eV.", "method": "All-electron calculations in PySCF, spin-unrestricted, with scalar relativity (spin-free X2C), Gaussian nuclei, density fitting and no spin–orbit coupling. The basis is Dyall's uncontracted all-electron triple-zeta one, to which we added even-tempered diffuse functions, and d and f functions in its gaps. It has no counterpoise correction. Of the functionals, r²SCAN is the main one, and only ωB97M-V has a term for dispersion.", "search": "At each distance r²SCAN searched the spins and the numbers of filled σ, π, δ and φ orbitals, in the like double-zeta basis, with real orbitals and the symmetry C2v. It moved one electron at a time, tried the neighbouring distances' configurations and orbitals, and tried opposite spins on the two atoms. The other methods ranked up to twelve of its configurations within 2 eV of its lowest, in that basis. Its own lowest few and each of theirs were then run in the triple-zeta basis, where each method gives its lowest. They all start from r²SCAN's orbitals, so they can miss a state that it puts higher or lacks, as where Hartree–Fock would part the two spins further, or slide into another of the same symmetry. No solution's stability was tested, so one may be a saddle point, and too high. For each free atom, up to eight within 2 eV were run in every method. A d-block atom was also run from every high-spin filling of its s and d orbitals, and of their hybrids. Under about 100 eV, Hartree–Fock then made a like search of its own for the pair, and gives the lower of its two results. MP2 and CCSD(T) weren't run on that search's states.", "correlated_methods": "CCSD(T) is unrestricted MP2 in the triple-zeta basis, plus the difference between CCSD(T) and MP2 in the double-zeta one, without its highest empty orbitals. For the pair it's the lowest over the configurations that are lowest in r²SCAN, ωB97M-V or MP2. A run with an amplitude over 0.6 has broken down, and isn't counted, for the pair or for an atom. CCSD(T) also needs the same Hartree–Fock determinant in both bases. So under 100 eV it isn't given where a jump in the difference between their MP2 correlation energies suggests otherwise, as at about 0.2% of points. MP2 and CCSD(T) correlate the outer 31 of the 51 electrons, and are given only at distances where a gap still lies between those and the rest. In MP2 tests of four heavy pairs that freeze shallow shells, that raised the repulsion by up to 4% at 20 to 110 eV, and by up to 16% at a few eV.", "formulas": "ZBL, Kr–C and Molière aren't calculations of this pair. They're the general screened Coulomb formulas that simulators of sputtering and implantation use, with the last two on Firsov's screening length, as in SDTrimSP's manual (Mutzke et al., report IPP 2019-02).", "numerical_checks": "A sample of 89 pairs was searched again, about twice as widely. Atoms with open d shells are the hardest to search, and there is one such atom in 39 of those pairs, and two in 14. Of the sample's 1845 distances, the second search was over 0.05 eV lower at 5 (at worst by 0.08 eV, for Mg–La at 2.2 Å, or 4% of its energy of 2.11 eV), and the first at 4 (at worst by 0.12 eV, for Br–Zr at 2 Å, or 7.1% of its energy of -1.67 eV). At 24 test geometries of 12 pairs, a much finer grid, exact integrals on the same density, and dropping fewer nearly dependent functions each moved r²SCAN's repulsion by at most 0.004 eV, and at most 0.7%.", "lab_check": "This sort of pair hasn't been checked against measurements, which we have only for pairs of noble gases. Pairs of noble gases missed our check against 26 curves of 14 pairs, which were fitted to the scattering of fast beams between 1954 and 1974, and mostly come from one review (Leonas, Sov. Phys. Usp. 15, 266 (1973)). At the middles of those curves, from 0.4 to 78 eV, r²SCAN's closest approach is off by a mean 5.4% (the mark was 5%, the signed mean is +3.7% and the worst 13%), CCSD(T)'s by 5.4% and the ZBL formula's by 9.7%. In its changes between pairs, of a mean 0.61 Å, r²SCAN is off by 21% (the mark was a third), with the right sign in 219 of the 222 over 0.1 Å.", "doubts": ["CCSD(T) puts the free V atom's configuration that is lowest in r²SCAN 0.3 eV over another. So the two methods' curves end in unlike atoms, and r²SCAN's last few eV are less sure, as are the formulas' errors against them.", "Some of these results are doubtful; see the notes after them."], "free_atoms_in_r²SCAN": {"V": {"spin": 5, "highest_filled_level_eV": -2.8, "spin_in_other_methods": {"ωB97M-V": 3, "Hartree–Fock": 3, "CCSD(T)": 3}}, "Ni": {"spin": 2, "highest_filled_level_eV": -5.01}}, "energies_eV": [{"distance_Å": 0.2, "r²SCAN": 11730.8, "LDA": 11708.4, "PBE0": 11725.5, "ωB97M-V": 11730.9, "Hartree–Fock": 11740.5, "ZBL": 11584.7, "Kr–C": 11602.9, "Molière": 11258.2}, {"distance_Å": 0.25, "r²SCAN": 7115.1, "LDA": 7098.3, "PBE0": 7110.9, "ωB97M-V": 7115.2, "Hartree–Fock": 7118.7, "MP2": 7118.6, "CCSD(T)": 7117.7, "ZBL": 7153.5, "Kr–C": 7245.4, "Molière": 7175.3}, {"distance_Å": 0.3, "r²SCAN": 4567.1, "LDA": 4553.4, "PBE0": 4564.0, "ωB97M-V": 4567.2, "Hartree–Fock": 4569.4, "MP2": 4569.0, "CCSD(T)": 4568.1, "ZBL": 4674.7, "Kr–C": 4787.2, "Molière": 4883.0}, {"distance_Å": 0.35, "r²SCAN": 3095.1, "LDA": 3083.2, "PBE0": 3092.6, "ωB97M-V": 3095.4, "Hartree–Fock": 3098.6, "MP2": 3097.1, "CCSD(T)": 3096.4, "ZBL": 3185.9, "Kr–C": 3291.9, "Molière": 3478.9}, {"distance_Å": 0.4, "r²SCAN": 2195.5, "LDA": 2185.7, "PBE0": 2193.5, "ωB97M-V": 2196.1, "Hartree–Fock": 2199.0, "MP2": 2197.4, "CCSD(T)": 2196.9, "ZBL": 2243.7, "Kr–C": 2333.3, "Molière": 2561.0}, {"distance_Å": 0.45, "r²SCAN": 1575.0, "LDA": 1566.6, "PBE0": 1573.7, "ωB97M-V": 1575.7, "Hartree–Fock": 1580.5, "MP2": 1576.5, "CCSD(T)": 1576.4, "ZBL": 1622.6, "Kr–C": 1694.2, "Molière": 1930.9}, {"distance_Å": 0.5, "r²SCAN": 1099.8, "LDA": 1093.2, "PBE0": 1098.4, "ωB97M-V": 1100.2, "Hartree–Fock": 1102.2, "MP2": 1100.1, "CCSD(T)": 1099.9, "ZBL": 1199.2, "Kr–C": 1254.9, "Molière": 1481.9}, {"distance_Å": 0.6, "r²SCAN": 559.8, "LDA": 555.4, "PBE0": 559.2, "ωB97M-V": 560.6, "Hartree–Fock": 562.1, "MP2": 559.3, "CCSD(T)": 559.8, "ZBL": 689.6, "Kr–C": 722.6, "Molière": 906.4}, {"distance_Å": 0.7, "r²SCAN": 304.7, "LDA": 301.3, "PBE0": 304.5, "ωB97M-V": 305.5, "Hartree–Fock": 308.2, "MP2": 304.3, "CCSD(T)": 305.1, "ZBL": 417.7, "Kr–C": 437.7, "Molière": 573.7}, {"distance_Å": 0.8, "r²SCAN": 175.7, "LDA": 172.7, "PBE0": 175.8, "ωB97M-V": 176.7, "Hartree–Fock": 180.7, "MP2": 174.9, "CCSD(T)": 176.3, "ZBL": 263.0, "Kr–C": 275.6, "Molière": 371.6}, {"distance_Å": 0.9, "r²SCAN": 103.8, "LDA": 100.8, "PBE0": 104.0, "ωB97M-V": 104.7, "Hartree–Fock": 110.2, "MP2": 102.6, "CCSD(T)": 104.5, "ZBL": 170.6, "Kr–C": 178.8, "Molière": 244.8}, {"distance_Å": 1.0, "r²SCAN": 60.79, "LDA": 57.91, "PBE0": 61.2, "ωB97M-V": 61.78, "Hartree–Fock": 68.31, "MP2": 59.02, "CCSD(T)": 61.53, "ZBL": 113.3, "Kr–C": 118.7, "Molière": 163.3}, {"distance_Å": 1.1, "r²SCAN": 34.79, "LDA": 31.98, "PBE0": 35.4, "ωB97M-V": 35.86, "Hartree–Fock": 43.11, "MP2": 32.19, "CCSD(T)": 35.46, "ZBL": 76.85, "Kr–C": 80.17, "Molière": 110.1}, {"distance_Å": 1.2, "r²SCAN": 19.36, "LDA": 16.61, "PBE0": 20.1, "ωB97M-V": 20.5, "Hartree–Fock": 28.23, "MP2": 15.96, "CCSD(T)": 19.78, "ZBL": 53.06, "Kr–C": 54.94, "Molière": 74.85}, {"distance_Å": 1.3, "r²SCAN": 10.33, "LDA": 7.659, "PBE0": 11.19, "ωB97M-V": 11.55, "Hartree–Fock": 19.56, "MP2": 6.842, "CCSD(T)": 10.64, "ZBL": 37.22, "Kr–C": 38.06, "Molière": 51.24}, {"distance_Å": 1.4, "r²SCAN": 5.124, "LDA": 2.521, "PBE0": 6.101, "ωB97M-V": 6.44, "Hartree–Fock": 14.51, "MP2": 2.419, "CCSD(T)": 5.491, "ZBL": 26.49, "Kr–C": 26.6, "Molière": 35.28}, {"distance_Å": 1.5, "r²SCAN": 2.085, "LDA": -0.439, "PBE0": 3.069, "ωB97M-V": 3.394, "Hartree–Fock": 11.01, "CCSD(T)": 2.695, "ZBL": 19.12, "Kr–C": 18.73, "Molière": 24.42}, {"distance_Å": 1.6, "r²SCAN": 0.265, "LDA": -2.142, "PBE0": 1.243, "ωB97M-V": 1.57, "Hartree–Fock": 8.45, "CCSD(T)": 0.964, "ZBL": 13.97, "Kr–C": 13.26, "Molière": 16.98}, {"distance_Å": 1.8, "r²SCAN": -1.459, "LDA": -3.634, "PBE0": -0.564, "ωB97M-V": -0.275, "Hartree–Fock": 4.909, "MP2": -2.46, "CCSD(T)": -0.836, "ZBL": 7.708, "Kr–C": 6.747, "Molière": 8.3}, {"distance_Å": 2.0, "r²SCAN": -1.955, "LDA": -3.889, "PBE0": -1.181, "ωB97M-V": -0.876, "Hartree–Fock": 2.747, "MP2": -2.652, "CCSD(T)": -1.464, "ZBL": 4.422, "Kr–C": 3.482, "Molière": 4.108}], "closest_approach": {"about": "The turning point of a head-on collision with that energy in the centre-of-mass frame, by interpolating each method's energies.", "values": [{"energy_eV": 1, "distance_Å": {"r²SCAN": 1.553, "LDA": 1.445, "PBE0": 1.618, "ωB97M-V": 1.643, "MP2": 1.473, "CCSD(T)": 1.597, "ZBL": 2.594, "Kr–C": 2.386, "Molière": 2.41}, "formulas'_errors_in_%_of_r²SCAN's_distance": {"ZBL": 67.1, "Kr–C": 53.7, "Molière": 55.2}, "of_the_methods_but_Hartree–Fock": {"spread_in_%_of_r²SCAN's_distance": 12.8, "against_ZBL": "all stop the atoms closer together"}}, {"energy_eV": 3, "distance_Å": {"r²SCAN": 1.464, "LDA": 1.388, "PBE0": 1.503, "ωB97M-V": 1.518, "Hartree–Fock": 1.97, "MP2": 1.381, "CCSD(T)": 1.486, "ZBL": 2.147, "Kr–C": 2.046, "Molière": 2.09}, "formulas'_errors_in_%_of_r²SCAN's_distance": {"ZBL": 46.7, "Kr–C": 39.7, "Molière": 42.8}, "of_the_methods_but_Hartree–Fock": {"spread_in_%_of_r²SCAN's_distance": 9.4, "against_ZBL": "all stop the atoms closer together"}}, {"energy_eV": 10, "distance_Å": {"r²SCAN": 1.305, "LDA": 1.268, "PBE0": 1.319, "ωB97M-V": 1.325, "Hartree–Fock": 1.536, "MP2": 1.257, "CCSD(T)": 1.31, "ZBL": 1.711, "Kr–C": 1.683, "Molière": 1.748}, "formulas'_errors_in_%_of_r²SCAN's_distance": {"ZBL": 31.1, "Kr–C": 29.0, "Molière": 33.9}, "of_the_methods_but_Hartree–Fock": {"spread_in_%_of_r²SCAN's_distance": 5.2, "against_ZBL": "all stop the atoms closer together"}}, {"energy_eV": 30, "distance_Å": {"r²SCAN": 1.126, "LDA": 1.11, "PBE0": 1.13, "ωB97M-V": 1.132, "Hartree–Fock": 1.185, "MP2": 1.111, "CCSD(T)": 1.129, "ZBL": 1.363, "Kr–C": 1.366, "Molière": 1.444}, "formulas'_errors_in_%_of_r²SCAN's_distance": {"ZBL": 21.1, "Kr–C": 21.3, "Molière": 28.3}, "of_the_methods_but_Hartree–Fock": {"spread_in_%_of_r²SCAN's_distance": 1.9, "against_ZBL": "all stop the atoms closer together"}}, {"energy_eV": 100, "distance_Å": {"r²SCAN": 0.907, "LDA": 0.901, "PBE0": 0.907, "ωB97M-V": 0.909, "Hartree–Fock": 0.92, "MP2": 0.905, "CCSD(T)": 0.908, "ZBL": 1.032, "Kr–C": 1.043, "Molière": 1.125}, "formulas'_errors_in_%_of_r²SCAN's_distance": {"ZBL": 13.7, "Kr–C": 15.0, "Molière": 24.0}, "of_the_methods_but_Hartree–Fock": {"spread_in_%_of_r²SCAN's_distance": 0.8, "against_ZBL": "all stop the atoms closer together"}}, {"energy_eV": 300, "distance_Å": {"r²SCAN": 0.703, "LDA": 0.701, "PBE0": 0.703, "ωB97M-V": 0.703, "Hartree–Fock": 0.705, "MP2": 0.702, "CCSD(T)": 0.703, "ZBL": 0.771, "Kr–C": 0.781, "Molière": 0.851}, "formulas'_errors_in_%_of_r²SCAN's_distance": {"ZBL": 9.7, "Kr–C": 11.2, "Molière": 21.1}, "of_the_methods_but_Hartree–Fock": {"spread_in_%_of_r²SCAN's_distance": 0.3, "against_ZBL": "all stop the atoms closer together"}}, {"energy_eV": 1000, "distance_Å": {"r²SCAN": 0.514, "LDA": 0.513, "PBE0": 0.513, "ωB97M-V": 0.514, "Hartree–Fock": 0.514, "MP2": 0.514, "CCSD(T)": 0.514, "ZBL": 0.532, "Kr–C": 0.54, "Molière": 0.579}, "formulas'_errors_in_%_of_r²SCAN's_distance": {"ZBL": 3.5, "Kr–C": 5.1, "Molière": 12.8}, "of_the_methods_but_Hartree–Fock": {"spread_in_%_of_r²SCAN's_distance": 0.2, "against_ZBL": "all stop the atoms closer together"}}, {"energy_eV": 3000, "distance_Å": {"r²SCAN": 0.3543, "LDA": 0.3538, "PBE0": 0.3542, "ωB97M-V": 0.3543, "Hartree–Fock": 0.3545, "MP2": 0.3544, "CCSD(T)": 0.3544, "ZBL": 0.3583, "Kr–C": 0.3631, "Molière": 0.3736}, "formulas'_errors_in_%_of_r²SCAN's_distance": {"ZBL": 1.1, "Kr–C": 2.5, "Molière": 5.4}, "of_the_methods_but_Hartree–Fock": {"spread_in_%_of_r²SCAN's_distance": 0.2, "against_ZBL": "all stop the atoms closer together"}}]}, "momentum_transfer_cross_section": {"about": "The classical scattering integral of 1 − cos θ over the impact area, at that energy in the centre-of-mass frame, by our own quadrature. A calculated curve counts only where it's positive, so the pair's attraction is left out. The nuclear stopping is the energy that the moving atom loses to one at rest, integrated over the impact area, and so is that area times half its loss in a head-on collision. It's for the elements' mean masses, and leaves out electronic stopping.", "values": [{"energy_eV": 100, "area_Å²": {"r²SCAN": 2.99, "LDA": 2.95, "PBE0": 2.99, "ωB97M-V": 3.0, "MP2": 2.97, "CCSD(T)": 3.0, "ZBL": 3.97, "Kr–C": 4.06, "Molière": 4.65}, "formulas'_errors_in_%_of_r²SCAN's_area": {"ZBL": 32.9, "Kr–C": 35.7, "Molière": 55.6}, "nuclear_stopping": {"V on Ni": {"energy_in_the_laboratory_eV": 187, "eV_Å²": {"r²SCAN": 278.0, "ZBL": 369.0}}, "Ni on V": {"energy_in_the_laboratory_eV": 215, "eV_Å²": {"r²SCAN": 320.0, "ZBL": 425.0}}}}, {"energy_eV": 300, "area_Å²": {"r²SCAN": 1.86, "LDA": 1.86, "PBE0": 1.86, "ωB97M-V": 1.87, "MP2": 1.87, "CCSD(T)": 1.87, "ZBL": 2.29, "Kr–C": 2.35, "Molière": 2.78}, "formulas'_errors_in_%_of_r²SCAN's_area": {"ZBL": 22.8, "Kr–C": 26.2, "Molière": 49.1}, "nuclear_stopping": {"V on Ni": {"energy_in_the_laboratory_eV": 560, "eV_Å²": {"r²SCAN": 520.0, "ZBL": 638.0}}, "Ni on V": {"energy_in_the_laboratory_eV": 646, "eV_Å²": {"r²SCAN": 599.0, "ZBL": 736.0}}}}, {"energy_eV": 1000, "area_Å²": {"r²SCAN": 1.01, "LDA": 1.01, "PBE0": 1.01, "ωB97M-V": 1.01, "MP2": 1.02, "CCSD(T)": 1.01, "ZBL": 1.14, "Kr–C": 1.17, "Molière": 1.38}, "formulas'_errors_in_%_of_r²SCAN's_area": {"ZBL": 12.3, "Kr–C": 15.7, "Molière": 36.1}, "nuclear_stopping": {"V on Ni": {"energy_in_the_laboratory_eV": 1868, "eV_Å²": {"r²SCAN": 943.0, "ZBL": 1060.0}}, "Ni on V": {"energy_in_the_laboratory_eV": 2152, "eV_Å²": {"r²SCAN": 1090.0, "ZBL": 1220.0}}}}, {"energy_eV": 3000, "area_Å²": {"r²SCAN": 0.531, "LDA": 0.529, "PBE0": 0.53, "ωB97M-V": 0.531, "MP2": 0.531, "CCSD(T)": 0.531, "ZBL": 0.545, "Kr–C": 0.562, "Molière": 0.623}, "formulas'_errors_in_%_of_r²SCAN's_area": {"ZBL": 2.6, "Kr–C": 5.8, "Molière": 17.3}, "nuclear_stopping": {"V on Ni": {"energy_in_the_laboratory_eV": 5604, "eV_Å²": {"r²SCAN": 1480.0, "ZBL": 1520.0}}, "Ni on V": {"energy_in_the_laboratory_eV": 6457, "eV_Å²": {"r²SCAN": 1710.0, "ZBL": 1750.0}}}}]}, "electronic_states": {"about": "In r²SCAN. The screening is the energy as a share of the bare nuclei's repulsion. The spin is the excess of electrons with one spin over those with the other, or 2S. Where S² is well over S(S + 1), the determinant mixes several spin states, and its spin needn't be the true ground state's. Other methods' spins are given where their lowest configuration's differs. A dipole is positive if the second atom's end is. The next configuration's energy is over the lowest's, and is given only where one that was run lies within 1 eV. It has to differ in its numbers of σ, π, δ or φ electrons, or of doubly filled orbitals.", "values": [{"distance_Å": 0.2, "screening": 0.253, "electrons": "21 σ, 24 π, 6 δ", "spin": 3, "S²": 3.76, "highest_filled_level_eV": -4.21, "dipole_D": 1.67, "next_configuration_eV": 0.64, "starts_tried": 17}, {"distance_Å": 0.25, "screening": 0.192, "electrons": "22 σ, 24 π, 5 δ", "spin": 1, "S²": 1.51, "highest_filled_level_eV": -4.79, "dipole_D": 0.15, "spin_in_other_methods": {"Hartree–Fock": 3}, "starts_tried": 19}, {"distance_Å": 0.3, "screening": 0.148, "electrons": "22 σ, 24 π, 5 δ", "spin": 1, "S²": 1.48, "highest_filled_level_eV": -4.46, "dipole_D": 0.1, "next_configuration_eV": 0.3, "starts_tried": 16}, {"distance_Å": 0.35, "screening": 0.117, "electrons": "23 σ, 24 π, 4 δ", "spin": 1, "S²": 0.76, "highest_filled_level_eV": -5.17, "dipole_D": -1.15, "starts_tried": 12}, {"distance_Å": 0.4, "screening": 0.0947, "electrons": "23 σ, 24 π, 4 δ", "spin": 1, "S²": 0.76, "highest_filled_level_eV": -5.23, "dipole_D": -2.57, "starts_tried": 17}, {"distance_Å": 0.45, "screening": 0.0764, "electrons": "24 σ, 23 π, 4 δ", "spin": 1, "S²": 0.77, "highest_filled_level_eV": -4.84, "dipole_D": -2.77, "starts_tried": 16}, {"distance_Å": 0.5, "screening": 0.0593, "electrons": "24 σ, 23 π, 4 δ", "spin": 1, "S²": 0.76, "highest_filled_level_eV": -4.05, "dipole_D": -2.48, "next_configuration_eV": 0.48, "starts_tried": 17}, {"distance_Å": 0.6, "screening": 0.0362, "electrons": "24 σ, 22 π, 5 δ", "spin": 3, "S²": 3.77, "highest_filled_level_eV": -2.28, "dipole_D": -2.49, "next_configuration_eV": 0.14, "starts_tried": 22}, {"distance_Å": 0.7, "screening": 0.023, "electrons": "24 σ, 22 π, 5 δ", "spin": 3, "S²": 3.78, "highest_filled_level_eV": -4.1, "dipole_D": -3.22, "next_configuration_eV": 0.93, "starts_tried": 28}, {"distance_Å": 0.8, "screening": 0.0152, "electrons": "24 σ, 22 π, 5 δ", "spin": 3, "S²": 3.78, "highest_filled_level_eV": -4.17, "dipole_D": -3.61, "next_configuration_eV": 0.21, "starts_tried": 22}, {"distance_Å": 0.9, "screening": 0.0101, "electrons": "24 σ, 21 π, 6 δ", "spin": 3, "S²": 3.79, "highest_filled_level_eV": -3.22, "dipole_D": -3.18, "next_configuration_eV": 0.52, "starts_tried": 22}, {"distance_Å": 1.0, "screening": 0.00655, "electrons": "24 σ, 21 π, 6 δ", "spin": 3, "S²": 3.8, "highest_filled_level_eV": -3.37, "dipole_D": -3.35, "next_configuration_eV": 0.32, "starts_tried": 21}, {"distance_Å": 1.1, "screening": 0.00413, "electrons": "24 σ, 21 π, 6 δ", "spin": 3, "S²": 3.8, "highest_filled_level_eV": -3.3, "dipole_D": -3.39, "next_configuration_eV": 0.13, "starts_tried": 21}, {"distance_Å": 1.2, "screening": 0.00251, "electrons": "25 σ, 20 π, 6 δ", "spin": 3, "S²": 3.76, "highest_filled_level_eV": -3.57, "dipole_D": -0.65, "next_configuration_eV": 0.03, "starts_tried": 40}, {"distance_Å": 1.3, "screening": 0.00145, "electrons": "25 σ, 20 π, 6 δ", "spin": 3, "S²": 3.77, "highest_filled_level_eV": -3.63, "dipole_D": -0.82, "next_configuration_eV": 0.09, "starts_tried": 40}, {"distance_Å": 1.4, "screening": 0.000774, "electrons": "25 σ, 20 π, 6 δ", "spin": 3, "S²": 3.77, "highest_filled_level_eV": -3.65, "dipole_D": -1.04, "next_configuration_eV": 0.08, "starts_tried": 39}, {"distance_Å": 1.5, "screening": 0.000337, "electrons": "25 σ, 20 π, 6 δ", "spin": 3, "S²": 3.79, "highest_filled_level_eV": -3.6, "dipole_D": -1.31, "next_configuration_eV": 0.06, "starts_tried": 40}, {"distance_Å": 1.6, "screening": 4.57e-05, "electrons": "25 σ, 20 π, 6 δ", "spin": 3, "S²": 3.82, "highest_filled_level_eV": -3.53, "dipole_D": -1.56, "next_configuration_eV": 0.05, "starts_tried": 39}, {"distance_Å": 1.8, "screening": -0.000283, "electrons": "25 σ, 20 π, 6 δ", "spin": 3, "S²": 3.96, "highest_filled_level_eV": -3.5, "dipole_D": -2.0, "next_configuration_eV": 0.07, "starts_tried": 41}, {"distance_Å": 2.0, "screening": -0.000422, "electrons": "25 σ, 20 π, 6 δ", "spin": 3, "S²": 4.25, "highest_filled_level_eV": -3.43, "dipole_D": -2.4, "next_configuration_eV": 0.08, "starts_tried": 51}]}, "convergence_with_the_basis": [{"distance_Å": 0.35, "r²SCAN_eV": {"double_zeta": 3149.7, "triple_zeta": 3095.1, "quadruple_zeta": 3092.8}, "triple_over_quadruple_in_%": 0.1}, {"distance_Å": 0.7, "r²SCAN_eV": {"double_zeta": 312.3, "triple_zeta": 304.7, "quadruple_zeta": 304.2}, "triple_over_quadruple_in_%": 0.2}, {"distance_Å": 1.1, "r²SCAN_eV": {"double_zeta": 35.61, "triple_zeta": 34.79, "quadruple_zeta": 34.71}, "triple_over_quadruple_in_%": 0.2}, {"distance_Å": 1.5, "r²SCAN_eV": {"double_zeta": 2.098, "triple_zeta": 2.085, "quadruple_zeta": 2.103}, "triple_over_quadruple_in_%": -0.9}], "against_VASP": {"about": "How close VASP's PAW files can come. These are other runs than those above: r²SCAN without spin and with Fermi smearing of 0.3 eV, for the pair and its atoms, so that both codes treat spin and occupations alike. The values are free energies. VASP had its PBE-made files, a cubic box of 11 Å and the stated cutoff. Its error is against PySCF with all electrons, and includes those of its frozen cores, its overlapping spheres, its cutoff and its box, and that of PySCF's basis. The box's reached 3.5% in tests with Cs, at 3 eV. VASP's error is given as a percentage only where the all-electron repulsion is over 3 eV. A null is a run that didn't converge or finish, as VASP's may not where its spheres overlap far.", "values": [{"distance_Å": 0.9, "all_electrons_eV": 101.1, "VASP_eV": {"V and Ni at 400 eV": 30.25, "V_pv and Ni_pv at 400 eV": 166.3, "V_sv_GW and Ni_sv_GW at 900 eV": 150.6}, "error_in_%": {"V and Ni at 400 eV": -70.1, "V_pv and Ni_pv at 400 eV": 64.4, "V_sv_GW and Ni_sv_GW at 900 eV": 48.9}}, {"distance_Å": 1.0, "all_electrons_eV": 58.28, "VASP_eV": {"V and Ni at 400 eV": 15.26, "V_pv and Ni_pv at 400 eV": 91.6, "V_sv_GW and Ni_sv_GW at 900 eV": 77.24}, "error_in_%": {"V and Ni at 400 eV": -73.8, "V_pv and Ni_pv at 400 eV": 57.2, "V_sv_GW and Ni_sv_GW at 900 eV": 32.5}}, {"distance_Å": 1.1, "all_electrons_eV": 32.31, "VASP_eV": {"V and Ni at 400 eV": 7.773, "V_pv and Ni_pv at 400 eV": 49.99, "V_sv_GW and Ni_sv_GW at 900 eV": 39.14}, "error_in_%": {"V and Ni at 400 eV": -75.9, "V_pv and Ni_pv at 400 eV": 54.7, "V_sv_GW and Ni_sv_GW at 900 eV": 21.1}}, {"distance_Å": 1.2, "all_electrons_eV": 16.89, "VASP_eV": {"V and Ni at 400 eV": 3.893, "V_pv and Ni_pv at 400 eV": 26.28, "V_sv_GW and Ni_sv_GW at 900 eV": 19.29}, "error_in_%": {"V and Ni at 400 eV": -76.9, "V_pv and Ni_pv at 400 eV": 55.6, "V_sv_GW and Ni_sv_GW at 900 eV": 14.2}}, {"distance_Å": 1.3, "all_electrons_eV": 7.926, "VASP_eV": {"V and Ni at 400 eV": 1.734, "V_pv and Ni_pv at 400 eV": 12.89, "V_sv_GW and Ni_sv_GW at 900 eV": 8.762}, "error_in_%": {"V and Ni at 400 eV": -78.1, "V_pv and Ni_pv at 400 eV": 62.6, "V_sv_GW and Ni_sv_GW at 900 eV": 10.5}}, {"distance_Å": 1.4, "all_electrons_eV": 2.765, "VASP_eV": {"V and Ni at 400 eV": 0.277, "V_pv and Ni_pv at 400 eV": 5.394, "V_sv_GW and Ni_sv_GW at 900 eV": 3.082}}, {"distance_Å": 1.5, "all_electrons_eV": -0.21, "VASP_eV": {"V and Ni at 400 eV": -1.004, "V_pv and Ni_pv at 400 eV": 1.165, "V_sv_GW and Ni_sv_GW at 900 eV": -0.057}}, {"distance_Å": 1.6, "all_electrons_eV": -1.92, "VASP_eV": {"V and Ni at 400 eV": -2.104, "V_pv and Ni_pv at 400 eV": -1.221, "V_sv_GW and Ni_sv_GW at 900 eV": -1.825}}, {"distance_Å": 1.8, "all_electrons_eV": -3.373, "VASP_eV": {"V and Ni at 400 eV": -3.376, "V_pv and Ni_pv at 400 eV": -3.184, "V_sv_GW and Ni_sv_GW at 900 eV": -3.323}}, {"distance_Å": 2.0, "all_electrons_eV": null, "VASP_eV": {"V and Ni at 400 eV": -3.584, "V_pv and Ni_pv at 400 eV": -3.508, "V_sv_GW and Ni_sv_GW at 900 eV": -3.545}}, {"distance_Å": 2.2, "all_electrons_eV": -3.278, "VASP_eV": {"V and Ni at 400 eV": -3.274, "V_pv and Ni_pv at 400 eV": -3.246, "V_sv_GW and Ni_sv_GW at 900 eV": -3.256}}]}, "notes_on_the_results": {"doubts": ["The free Ni atom was run several times, for different pairs, and ended in determinants within 0.001 eV of each other, which differ in how its open shell is filled. Their highest filled levels run from -5.02 to -4.99 eV, so that level is unsure by 0.6%.", "At 1.6, 1.8, 2 Å a coupled-cluster amplitude is over 0.25, so one determinant describes the pair poorly, and MP2 and CCSD(T) are less sure there.", "At 1.2, 1.3, 1.4, 1.5, 1.6, 1.8 Å MP2 is over 1.5 eV and over 10% from CCSD(T), so its second order isn't enough there."]}, "run_times": ["a free atom's levels in PySCF, in r²SCAN and then Hartree–Fock, to choose its frozen core, 2 runs (1 atoms): 5 to 14 s each on 16 vCPUs (AMD EPYC).", "all-electron runs of a free atom in PySCF: a search of its configurations in r²SCAN, and then LDA, PBE0, ωB97M-V, Hartree–Fock, MP2 and CCSD(T), 2 runs (1 atoms): 123 to 179 s each on 16 vCPUs (AMD EPYC).", "all-electron runs of the pair at each distance in PySCF: a search of its configurations in r²SCAN, and then LDA, PBE0, ωB97M-V, Hartree–Fock, MP2 and CCSD(T) (2 atoms): 12,138 s on 32 vCPUs (Intel Xeon).", "a search of the pair's configurations, in all-electron Hartree–Fock in PySCF (2 atoms): 1,770 s on 16 vCPUs (AMD EPYC).", "all-electron runs of a free atom in PySCF, from each high-spin filling of its s and d orbitals: r²SCAN, LDA, PBE0, ωB97M-V, Hartree–Fock, MP2 and CCSD(T), 2 runs (1 atoms): 87 to 142 s each on 16 vCPUs (AMD EPYC, Intel Xeon).", "all-electron r²SCAN single points without spin in PySCF, of the pair and its atoms (2 atoms): 113 s on 16 vCPUs (AMD EPYC)."]}